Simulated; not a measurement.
{"title": "The residual resistivity of Mo (bcc) with W on sites of Mo, 6.0 for each 100 of all its sites", "composition, at.%": {"Mo": 94.0, "W": 6.0}, "the perfect crystal": "Mo (bcc), Im-3m (229)", "series": ["The residual resistivity of Mo (bcc) with W on sites of Mo", "The residual resistivity of Mo (bcc) with defects, about 6 for each 100 of all the crystal's sites", "The residual resistivity of metals with W on sites of the host, about 6 for each 100 of all the crystal's sites"], "method": "The Kubo–Greenwood formula, summed by our own script on the levels and velocities of plane-wave PAW DFT in VASP 6.6.1, in r²SCAN, PBEsol and LDA, all on structures that PBEsol relaxed at 400 eV on 2×2×2 k-points. Each method has one self-consistent run on each cell, on 8 other inequivalent k-points, at 400 eV, with a Gaussian smearing of 0.1 eV and the PBE PAW datasets Mo and W. The runs have no spin, and no moments were tried. A periodic cell conducts perfectly by itself, so each one's conductivity, as a mean over directions, was summed with an added scattering rate η of 0.1 to 0.5 eV (a Lorentzian's half width), and fitted to 1/(ρ + aη) + cη. The result is the cells' mean ρ, and the extrapolation is our own. The atoms are at rest, so it leaves out phonons, as well as grain boundaries, surfaces, spin–orbit coupling and localisation beyond the cell.", "structures found by": "Three supercells of different shapes each had 200 Mo sites. In each, 12 random Mo atoms were replaced by W. Each cell was shaken and relaxed on the learned potential PET-MAD, and PBEsol then relaxed its atoms and its cell. The disorder is frozen in, and wasn't annealed. We didn't calculate whether the crystal would hold so much, or would hold it in this form, so a real film may instead have other defects, clusters or a second phase.", "our tests": "We compared about 680 of our results with about 3 defects for each 100 sites, in PBEsol, with the dilute limit by another method and program, which they needn't match exactly. In hosts with ample carriers, about 530 defects with no spin gave a median of 0.99 times that limit, with four fifths between 0.78 and 1.22 times, and all between 0.3 and 2.5. Another 70 weak scatterers, whose limit is under 5 µΩ·cm, gave 0.8 to 2.3 times, and 34 that were run with spin 0.2 to 1.9. In semimetals and other hosts with few carriers, 46 gave 0.1 to 3.3 times. That leaves out the cases that we call unresolved and ten whose guests lay in another place, and no larger amount was compared. The functionals share these errors, so their spread is no bound on them.", "lab check": "This method narrowly passed its lab check on crystals. r²SCAN (or PBEsol, for three with moments) was off by a factor of 1.32 on average, where our limit for passing is 1.35, against the measured residual resistivities of 21 crystals with 2 to 26% of vacancies or solutes. It gave 0.6 to 1.3 times the measured value, but 3.5 times for one nitride whose perfect crystal is unstable. It put in the right order all ten pairs that differ only in amount, and whose measured values differ by over 20%. None had interstitials or exchanged atoms, and none was of NiAl, TiN, Ru, Mo, Rh or Ir.", "doubts": ["The perfect crystal should give zero, but gives 0.062 µΩ·cm in r²SCAN, 0.076 µΩ·cm in PBEsol and 0.074 µΩ·cm in LDA, as the fit can take low transitions between a crystal's own bands for scattering. This value may be too high by about as much.", "Spin–orbit coupling, which these values lack, raised the resistivity of a lone defect of their sort by 60% in our other runs.", "Some of these results are doubtful; see the notes after them."], "the methods' range, as % of their mean": 6, "each element's rough share of the states at the Fermi level within the atoms' spheres, in r²SCAN, %": {"Mo": 95, "W": 5}, "the first cell": {"vectors, Å": [[-3.132, -6.244, -12.489], [3.133, -12.475, 6.238], [-14.072, -1.555, 4.675]], "atoms, Å": [["Mo", -9.38, -18.72, -3.13], ["Mo", -7.82, -17.16, -4.69], ["Mo", -6.26, -15.6, -6.25], ["Mo", -6.25, -18.72, -3.13], ["Mo", -3.13, -15.6, -6.25], ["Mo", -1.57, -14.04, -7.81], ["Mo", -1.56, -17.16, -4.69], ["Mo", -14.07, -14.04, -4.69], ["Mo", -12.51, -12.48, -6.25], ["Mo", -14.07, -17.16, -1.57], ["Mo", -12.51, -15.6, -3.13], ["Mo", -10.95, -14.04, -4.69], ["Mo", -9.39, -12.48, -6.25], ["Mo", -7.82, -10.92, -7.81], ["Mo", -6.26, -9.36, -9.37], ["Mo", -4.69, -7.8, -10.93], ["Mo", -12.51, -18.71, -0.02], ["Mo", -10.94, -17.16, -1.57], ["Mo", -9.38, -15.6, -3.13], ["Mo", -7.82, -14.04, -4.69], ["Mo", -6.26, -12.48, -6.25], ["Mo", -4.69, -10.92, -7.81], ["Mo", -3.13, -9.36, -9.37], ["Mo", -7.82, -17.16, -1.57], ["Mo", -6.25, -15.6, -3.13], ["Mo", -4.69, -14.04, -4.69], ["Mo", -3.13, -12.48, -6.25], ["Mo", -1.56, -10.92, -7.81], ["Mo", -4.69, -17.16, -1.57], ["Mo", -3.13, -15.6, -3.13], ["Mo", -1.56, -14.04, -4.69], ["Mo", 0.0, -15.6, -3.13], ["Mo", -15.64, -9.36, -6.25], ["Mo", -14.08, -7.8, -7.81], ["Mo", -14.07, -10.92, -4.69], ["Mo", -12.51, -9.36, -6.25], ["Mo", -10.95, -7.8, -7.81], ["Mo", -14.07, -14.03, -1.57], ["Mo", -12.51, -12.48, -3.13], ["Mo", -10.95, -10.92, -4.69], ["Mo", -9.39, -9.36, -6.25], ["Mo", -7.82, -7.8, -7.81], ["Mo", -6.26, -6.24, -9.37], ["Mo", -12.51, -15.59, -0.01], ["Mo", -10.94, -14.04, -1.57], ["Mo", -9.38, -12.48, -3.13], ["Mo", -7.82, -10.92, -4.69], ["Mo", -6.26, -9.36, -6.25], ["Mo", -4.69, -7.8, -7.81], ["Mo", -3.13, -6.24, -9.37], ["Mo", -10.94, -17.15, 1.55], ["Mo", -9.38, -15.59, -0.01], ["Mo", -7.81, -14.03, -1.57], ["Mo", -6.25, -12.48, -3.13], ["Mo", -4.69, -10.92, -4.69], ["Mo", -3.13, -9.36, -6.25], ["Mo", -1.57, -7.8, -7.81], ["Mo", -6.25, -15.59, -0.01], ["Mo", -4.69, -14.04, -1.57], ["Mo", -3.13, -12.48, -3.13], ["Mo", -1.56, -10.92, -4.69], ["Mo", -3.13, -15.6, -0.01], ["Mo", 0.0, -12.48, -3.13], ["Mo", 0.0, -15.6, -0.01], ["Mo", -14.08, -7.8, -4.69], ["Mo", -12.51, -6.24, -6.25], ["Mo", -14.07, -10.92, -1.57], ["Mo", -12.51, -9.36, -3.13], ["Mo", -10.95, -7.8, -4.69], ["Mo", -9.38, -6.24, -6.25], ["Mo", -12.51, -12.48, -0.01], ["Mo", -10.95, -10.92, -1.57], ["Mo", -9.38, -9.36, -3.13], ["Mo", -7.82, -7.8, -4.69], ["Mo", -6.26, -6.24, -6.25], ["Mo", -4.69, -4.68, -7.81], ["Mo", -12.51, -15.59, 3.11], ["Mo", -10.94, -14.03, 1.55], ["Mo", -9.38, -12.47, -0.01], ["Mo", -7.82, -10.92, -1.57], ["Mo", -6.25, -9.36, -3.13], ["Mo", -4.69, -7.8, -4.69], ["Mo", -3.13, -6.24, -6.25], ["Mo", -9.38, -15.59, 3.11], ["Mo", -7.82, -14.04, 1.55], ["Mo", -6.25, -12.48, -0.01], ["Mo", -4.69, -10.92, -1.57], ["Mo", -3.13, -9.36, -3.13], ["Mo", -1.56, -7.8, -4.69], ["Mo", -6.25, -15.59, 3.11], ["Mo", -4.69, -14.03, 1.55], ["Mo", -3.12, -12.48, -0.01], ["Mo", -1.56, -10.92, -1.57], ["Mo", -14.07, -10.91, 1.55], ["Mo", -1.56, -14.04, 1.55], ["Mo", 1.57, -14.04, 1.56], ["Mo", -15.64, -6.24, -3.13], ["Mo", -14.07, -7.8, -1.57], ["Mo", -12.51, -6.24, -3.13], ["Mo", -12.51, -9.36, -0.01], ["Mo", -10.95, -7.8, -1.57], ["Mo", -9.38, -6.24, -3.13], ["Mo", -7.82, -4.68, -4.69], ["Mo", -12.51, -12.47, 3.11], ["Mo", -10.94, -10.91, 1.55], ["Mo", -7.82, -7.8, -1.57], ["Mo", -6.25, -6.24, -3.13], ["Mo", -4.7, -4.68, -4.69], ["Mo", -10.94, -14.03, 4.67], ["Mo", -9.38, -12.48, 3.11], ["Mo", -7.81, -10.92, 1.55], ["Mo", -6.25, -9.36, -0.01], ["Mo", -4.69, -7.8, -1.57], ["Mo", -3.13, -6.24, -3.13], ["Mo", -1.56, -4.68, -4.68], ["Mo", -9.38, -15.59, 6.23], ["Mo", -7.82, -14.03, 4.67], ["Mo", -6.25, -12.48, 3.11], ["Mo", -4.69, -10.92, 1.55], ["Mo", -3.13, -9.36, -0.01], ["Mo", -1.56, -7.8, -1.57], ["Mo", -4.69, -14.03, 4.67], ["Mo", -3.13, -12.48, 3.11], ["Mo", -1.56, -10.91, 1.56], ["Mo", 0.0, -9.36, 0.0], ["Mo", -1.56, -14.03, 4.67], ["Mo", 0.0, -12.47, 3.11], ["Mo", -12.5, -12.47, 6.23], ["Mo", -14.07, -4.68, -1.57], ["Mo", -14.07, -7.8, 1.55], ["Mo", -12.51, -6.23, -0.01], ["Mo", -10.95, -4.68, -1.57], ["Mo", -12.51, -9.36, 3.11], ["Mo", -10.95, -7.8, 1.55], ["Mo", -7.81, -4.68, -1.57], ["Mo", -6.26, -3.12, -3.13], ["Mo", -10.94, -10.91, 4.67], ["Mo", -9.38, -9.35, 3.11], ["Mo", -7.81, -7.8, 1.55], ["Mo", -6.25, -6.24, -0.01], ["Mo", -4.69, -4.68, -1.57], ["Mo", -3.13, -3.12, -3.12], ["Mo", -10.94, -14.03, 7.79], ["Mo", -7.81, -10.91, 4.67], ["Mo", -6.25, -9.36, 3.11], ["Mo", -4.69, -7.8, 1.56], ["Mo", -3.13, -6.24, 0.0], ["Mo", -7.81, -14.03, 7.79], ["Mo", -6.25, -12.48, 6.23], ["Mo", -4.69, -10.91, 4.67], ["Mo", -3.12, -9.36, 3.12], ["Mo", -1.56, -7.8, 1.56], ["Mo", 0.0, -6.24, 0.0], ["Mo", -3.13, -12.47, 6.23], ["Mo", -1.56, -10.92, 4.68], ["Mo", 0.0, -12.48, 6.23], ["Mo", 1.57, -10.92, 4.68], ["Mo", -14.07, -4.67, 1.55], ["Mo", -12.51, -6.24, 3.11], ["Mo", -10.94, -4.68, 1.55], ["Mo", -9.38, -3.12, -0.01], ["Mo", -12.5, -9.35, 6.23], ["Mo", -10.94, -7.79, 4.67], ["Mo", -9.38, -6.24, 3.11], ["Mo", -7.81, -4.68, 1.55], ["Mo", -6.25, -3.12, -0.01], ["Mo", -10.94, -10.91, 7.8], ["Mo", -9.38, -9.35, 6.23], ["Mo", -7.81, -7.8, 4.67], ["Mo", -6.25, -6.23, 3.12], ["Mo", -4.69, -4.67, 1.56], ["Mo", -3.13, -3.12, 0.0], ["Mo", -1.56, -1.56, -1.56], ["Mo", -9.38, -12.47, 9.35], ["Mo", -7.81, -10.91, 7.8], ["Mo", -6.25, -9.36, 6.24], ["Mo", -3.13, -6.23, 3.12], ["Mo", 0.0, -3.12, 0.0], ["Mo", -1.56, -7.79, 4.68], ["Mo", 0.0, -6.24, 3.12], ["Mo", -12.51, -3.11, 3.11], ["Mo", -12.51, -6.24, 6.24], ["Mo", -9.38, -3.12, 3.12], ["Mo", -7.82, -1.56, 1.56], ["Mo", -7.82, -4.67, 4.68], ["Mo", -6.25, -3.12, 3.12], ["Mo", -4.69, -1.55, 1.56], ["Mo", 0.0, 0.0, 0.0], ["W", -4.69, -17.16, -4.69], ["W", -7.82, -17.15, 1.55], ["W", -1.56, -14.04, -1.57], ["W", 0.0, -12.48, -0.01], ["W", -9.38, -9.35, -0.01], ["W", -9.38, -6.24, -0.01], ["W", -9.38, -12.47, 6.23], ["W", -1.56, -4.68, -1.56], ["W", 0.0, -9.35, 3.12], ["W", -4.69, -7.79, 4.68], ["W", -1.56, -4.68, 1.56], ["W", -10.94, -4.68, 4.67]]}, "notes_on_the_results": {"doubts": ["In r²SCAN, PBEsol and LDA a higher range of η moves the value by over 20%."]}, "run_times": ["relaxations with the learned potential PET-MAD, and not DFT, 4 runs (200 atoms): 15 to 41 s each on 4 vCPUs (AMD EPYC, Intel Xeon).", "PBEsol relaxation, in VASP, 8 runs (200 atoms): 295 to 1,506 s each on 32 vCPUs (AMD EPYC, Intel Xeon).", "r²SCAN single point with optical matrix elements, in VASP, 6 runs (200 atoms): 2,181 to 4,659 s each on 32 vCPUs (AMD EPYC, Intel Xeon).", "PBEsol single point with optical matrix elements, in VASP, 6 runs (200 atoms): 1,168 to 2,579 s each on 32 vCPUs (AMD EPYC, Intel Xeon).", "LDA single point with optical matrix elements, in VASP, 6 runs (200 atoms): 1,130 to 3,055 s each on 32 vCPUs (AMD EPYC, Intel Xeon)."]}